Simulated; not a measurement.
{"formula": "C6H5BKN3", "space_group": "P-1", "property": "relaxed structure and formation energy", "method": {"name": "r²SCAN+rVV10", "program": "dft", "known_error": "On molecular and organic crystals with hydrogen in our tests, none with a Hubbard U, it put 14 formation energies 0.1 eV per atom below their measured enthalpies, and made volumes 5% too small, on average. Its competing phases and elements may have used one too. Put on one zero, their energies agreed within 0.13 meV per atom in nine of ten, but about one magnetic run in fifty ended in another state."}, "notes": ["The hull is built from a list of measured and predicted phases of these elements, in the same method. Most of those were relaxed by a learned potential and then loosely by DFT, which in a few left the potential's cell as it was.", "The formation energy leaves out zero-point energy, which matters with so much hydrogen.", "An organic compound can lie far above the hull and still keep, since its bonds change only over high barriers.", "The groups are judged by their atoms' distances, and leave out bonds to metals.", "A label such as K1 counts that element's sites, in the structure's order.", "Our list of phases has no other structure of this formula, so none was compared.", "The gap in r²SCAN+rVV10 is typically 20 to 30% too narrow, by our tests."], "structure": {"cell": {"a": 9.332, "b": 9.961, "c": 9.918, "alpha": 79.97, "beta": 68.27, "gamma": 82.68}, "sites": [["K", "2i", 0.0461, 0.1446, 0.3131], ["K", "2i", 0.3568, 0.5898, 0.622], ["B", "2i", 0.1325, 0.6433, 0.2489], ["B", "2i", 0.3646, 0.0579, 0.7524], ["C", "2i", 0.0283, 0.5169, 0.3089], ["C", "2i", 0.0468, 0.7699, 0.3309], ["C", "2i", 0.1731, 0.6794, 0.0706], ["C", "2i", 0.2335, 0.4634, 0.9541], ["C", "2i", 0.2523, 0.069, 0.9155], ["C", "2i", 0.277, 0.5689, 0.9928], ["C", "2i", 0.2846, 0.6023, 0.2869], ["C", "2i", 0.3052, 0.9468, 0.6931], ["C", "2i", 0.3568, 0.2025, 0.6583], ["C", "2i", 0.3766, 0.2361, 0.2412], ["C", "2i", 0.4372, 0.1239, 0.1782], ["C", "2i", 0.4555, 0.9858, 0.2585], ["N", "2i", -0.0088, 0.8647, 0.389], ["N", "2i", 0.0441, 0.5775, 0.6572], ["N", "2i", 0.1731, 0.0786, 0.0351], ["N", "2i", 0.2669, 0.8611, 0.6516], ["N", "2i", 0.358, 0.31, 0.5915], ["N", "2i", 0.3962, 0.5709, 0.3128], ["H", "2i", 0.064, 0.6947, 0.0509], ["H", "2i", 0.1131, 0.4519, 0.9734], ["H", "2i", 0.228, 0.7766, 0.0331], ["H", "2i", 0.3173, 0.3845, 0.9029], ["H", "2i", 0.3337, 0.2333, 0.3595], ["H", "2i", 0.3672, 0.3341, 0.1766], ["H", "2i", 0.3995, 0.5733, 0.9717], ["H", "2i", 0.3838, 0.9815, 0.3747], ["H", "2i", 0.4193, 0.9076, 0.2148], ["H", "2i", 0.4797, 0.1324, 0.0591]], "relaxed_in": "r²SCAN+rVV10", "before_relaxation": {"source": "a measured one from the Crystallography Open Database", "space_group": "P-1", "cell": {"a": 9.504, "b": 9.976, "c": 10.135, "alpha": 81.03, "beta": 68.22, "gamma": 83.51}, "sites": [["K", "2i", 0.0451, 0.1429, 0.3106], ["K", "2i", 0.3562, 0.5926, 0.6243], ["B", "2i", 0.1382, 0.6402, 0.2514], ["B", "2i", 0.3639, 0.0621, 0.756], ["C", "2i", 0.03, 0.5152, 0.306], ["C", "2i", 0.0548, 0.7671, 0.3353], ["C", "2i", 0.1826, 0.6788, 0.0785], ["C", "2i", 0.2355, 0.4702, 0.9528], ["C", "2i", 0.2529, 0.0767, 0.9161], ["C", "2i", 0.2811, 0.5681, 0.9981], ["C", "2i", 0.2854, 0.5947, 0.2929], ["C", "2i", 0.3014, 0.9488, 0.6993], ["C", "2i", 0.3583, 0.205, 0.6617], ["C", "2i", 0.378, 0.2264, 0.2476], ["C", "2i", 0.438, 0.116, 0.184], ["C", "2i", 0.4593, 0.9798, 0.2595], ["N", "2i", 0.0024, 0.8608, 0.3926], ["N", "2i", 0.0442, 0.5757, 0.6636], ["N", "2i", 0.1767, 0.0881, 0.0313], ["N", "2i", 0.2616, 0.8639, 0.6603], ["N", "2i", 0.3626, 0.3095, 0.5953], ["N", "2i", 0.3907, 0.5613, 0.3216], ["H", "2i", 0.0885, 0.6948, 0.0564], ["H", "2i", 0.1306, 0.4654, 0.9705], ["H", "2i", 0.2366, 0.764, 0.0468], ["H", "2i", 0.3074, 0.4044, 0.9024], ["H", "2i", 0.345, 0.2216, 0.3488], ["H", "2i", 0.368, 0.3103, 0.1919], ["H", "2i", 0.387, 0.5684, 0.9776], ["H", "2i", 0.396, 0.9782, 0.3624], ["H", "2i", 0.4231, 0.9109, 0.221], ["H", "2i", 0.4696, 0.1247, 0.0826]]}}, "values": {"formation_energy_eV_per_atom": -0.087, "energy_above_hull_meV_per_atom": 319, "cohesive_energy_eV_per_atom": 5.06, "band_gap_eV": 4.86, "gap_is_direct": false, "least_direct_gap_eV": 4.9, "density_g_per_cm3": 1.33, "volume_Å3_per_atom": 13.15, "magnetic_order": "none", "covalent_groups_of_non_metals_per_formula_unit": {"C6H5BN3": 1}, "dimensions_of_bonding": 3, "is_polar": false, "nearest_neighbours_Å": {"C–H": 1.08, "C–N": 1.15, "B–C": 1.58, "K–N": 2.73}, "neighbours": {"K1": "5 N (1 at 2.73, 3 at 2.82 and 1 at 2.83 Å) and 1 C at 3.12 Å [1 more C at 3.38 Å]", "K2": "6 N at 2.76 to 2.99 Å and 1 C at 3.14 Å [1 more C at 3.44 Å]", "B1 and B2": "4 C at 1.58 to 1.65 Å", "C1, C2, C5, C7, C8 and C9": "1 N at 1.15 to 1.16 Å and 1 B at 1.58 to 1.59 Å (N–C–B 175 to 179°)", "C3 and C12": "2 H at 1.09 to 1.10 Å (107 to 108° apart), 1 C at 1.49 Å and 1 B at 1.65 Å (C–C–B 111 to 113°)", "C4 and C10": "2 H at 1.08 to 1.09 Å (117° apart), 1 C at 1.33 Å and 1 K at 3.12 to 3.14 Å", "C6 and C11": "1 H at 1.09 Å and 2 C at 1.33 to 1.49 Å (C–C–C 125 to 126°)", "N1, N2, N4, N5 and N6": "1 C at 1.16 Å and 2 K at 2.76 to 2.99 Å", "N3": "1 C at 1.15 Å and 1 K at 2.73 Å", "H1, H2, H3, H4, H5, H6, H7, H8, H9 and H10": "1 C at 1.08 to 1.10 Å"}, "shortest_distances_of_other_pairs_Å": {"K–K": 3.42}, "lowest_mixture_of_other_formulas": [{"formula": "C", "share_of_atoms": 0.312}, {"formula": "NH3", "space_group": "P2_13", "share_of_atoms": 0.25, "formation_energy_eV_per_atom": -0.365, "structure_is_from": "the Materials Project"}, {"formula": "CH4", "space_group": "I-43m", "share_of_atoms": 0.156, "formation_energy_eV_per_atom": -0.258, "structure_is_from": "the Materials Project"}, {"formula": "K2CN2", "space_group": "C2/m", "share_of_atoms": 0.156, "formation_energy_eV_per_atom": -0.634, "structure_is_from": "the Materials Project"}, {"formula": "BN", "space_group": "P6_3/mmc", "share_of_atoms": 0.125, "formation_energy_eV_per_atom": -1.409, "structure_is_from": "the Materials Project"}], "energy_above_that_mixture_meV_per_atom": 319}, "measured": ["Measured at 100 K: a = 9.504 Å, b = 9.976 Å, c = 10.135 Å, α = 81.03°, β = 68.22° and γ = 83.51° (Landmann et al., Chemical Communications, 2015; COD 7116737). The relaxed volume is 4.4% smaller. In the measured cell, the relaxed fractional coordinates put every atom but H within 0.14 Å of its measured place, and every H within 0.27 Å. A measured place of H is often rough, above all where it was found with X-rays, which hardly see H and put it too near the atom that it is bonded to.", "Measured: volume 13.75 Å³/atom (100 K, diffraction)."], "notes_on_the_results": {"notes": ["DFT reaches this structure both by itself and after a learned potential has taken the relaxation's first steps. No distortion of lower symmetry was looked for, except any that an order of spins or orbitals brings, so the crystal may be unstable against one.", "The formation energy is relative to bcc K, α-rhombohedral B, graphite, N₂ molecules and H₂ molecules.", "The relaxed crystal is itself among the listed phases, and the Materials Project or the COD lists a sample in its space group.", "No moments survive from a start with parallel spins.", "The band gap is indirect, from the zone-boundary point k = (0, 0, 0.5) to the zone-boundary point k = (0.5, 0.5, 0). The least direct gap lies at a point near k = (0.47, 0.38, −0.03). Here k is in the reciprocal axes of the conventional cell."]}, "run_times": {"relaxation_and_ground_state": ["The learned potential PET-MAD, first guess at the structure, which DFT may not use (64 atoms): 29 s on 4 vCPUs (Intel Xeon).", "r²SCAN+rVV10 single point, 3 runs (64 atoms): from 19 s (12 k-points, spin-polarised) to 31 s (48 k-points) on 16 vCPUs (AMD EPYC), summing to 74 s.", "r²SCAN+rVV10 relaxation, 2 runs (64 atoms): 25 s (8 k-points, 10 steps) and 58 s (12 k-points, 18 steps) on 16 vCPUs.", "r²SCAN+rVV10 single point with band energies, 2 runs (64 atoms, 12 k-points): 27 s (bands at 44 k-points) and 39 s (bands at 69 k-points) on 16 vCPUs (AMD EPYC).", "Together these used 61 vCPU-minutes."]}}